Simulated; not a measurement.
{"formula": "SbI3", "space_group": "R-3", "property": "refractive index and optical absorption", "method": {"name": "r²SCAN with spin–orbit coupling, by independent particles, with the shift that would give HSE06's gap without the coupling, and without excitons, local fields or phonons", "program": "dft", "known_error": "In our tests it missed 15 measured gaps of compounds of Tl, Pb or Bi by 0.4 eV on average, mostly too low, and eight refractive indices were 4% too high."}, "notes": ["Each transition is smeared by 0.1 eV, which limits how well an onset is placed.", "Local fields would lower the index and the absorption most for light polarised perpendicular to its layers. In our tests on four layered semiconductors, that index less the one within the layers was 0.2 to 0.6 too high, so a large birefringence may be half the real one, and a small one many times too small or of the wrong sign.", "The onsets share the error of HSE06's gap. In our tests on 31 oxides and halides of Zn, Cd, Ga, In, Ge, Sn or Sb, HSE06's gap was nearly always narrower than the measured one, by 0.55 eV on average.", "The remaining notes are on the crystal's structure and ground state.", "The gap of a halide in r²SCAN+rVV10 is typically 25 to 35% too narrow, by our tests.", "With spin–orbit coupling a gap in r²SCAN+rVV10 is usually too narrow, so it needn't be nearer the real one than the gap without."], "structure": {"cell": {"a": 7.424, "c": 20.703}, "sites": [["Sb", "6c", 0, 0, 0.1683], ["I", "18f", 0.0058, 0.3366, 0.919]], "relaxed_in": "r²SCAN+rVV10", "starting_structure": "a measured one from the Crystallography Open Database"}, "values": {"refractive_index_at_long_wavelengths": 2.84, "electronic_permittivity": 8.05, "refractive_index_at_589_nm": 3.56, "refractive_index_at_589_nm_by_polarisation": {"across c": 3.68, "along c": 3.3}, "birefringence_at_long_wavelengths": 0.107, "birefringence_at_589_nm": 0.374, "abbe_number": null, "onset_of_direct_absorption_at_1_per_μm_eV": 2.27, "onset_above_band_gap_eV": 0.08, "onset_of_direct_absorption_at_10_per_μm_eV": 2.34, "direct_absorption_at_589_nm_per_μm": 0, "efficiency_of_an_ideal_solar_cell_0.5_μm_thick_by_direct_absorption_percent": 16.5}, "measured": ["The measured band gap is about 2.1 eV, an indirect gap, at room temperature, on a single crystal, taken here to be of the form with space group R-3 (quoted by Huang et al., arXiv:2008.08959, 2020).", "A measured gap includes the effects of vibrations and of spin–orbit coupling, which usually narrow it, and an optical one is lower again by the exciton's binding. Where the gap is indirect, a value that isn't said to be direct or indirect may be the lowest direct gap.", "Measured: electronic permittivity 5.3 (in the basal plane).", "Measured: electronic permittivity 4.4 (along c).", "Measured: refractive index 2.78 (at 589 nm, 298 K).", "Measured: refractive index 2.78 (at 671 nm, in the basal plane).", "Measured: refractive index 2.36 (at 589 nm, along c, 298 K).", "Measured: refractive index 2.78 (at 670.8 nm, in the basal plane, 298 K).", "Measured: refractive index 2.36 (at 671 nm, along c).", "Measured: size of the birefringence 0.46 (single crystal, at 700 nm, 295 K, uniaxial negative)."], "ground_state": {"method": "r²SCAN+rVV10", "program": "dft", "energy_above_hull_meV_per_atom": 0, "magnetic_order": "none"}, "notes_on_the_results": {"notes": ["Every transition is moved up by 0.33 eV, which without the coupling would make the least direct gap 2.62 eV, as in HSE06. The coupling narrows r²SCAN's least direct gap by 0.35 eV, to 1.94 eV, which the shift makes 2.27 eV. It narrows r²SCAN's band gap by 0.42 eV, and the same change turns the 2.61 eV in HSE06 into 2.19 eV.", "Up to 9 eV, the mean ε₂, smoothed, has a peak of 13 at 4.0 eV.", "The mean index rises by 0.7560 from 656 to 486 nm, for an Abbe number of 3.4, which doesn't count, since the crystal absorbs at or near those wavelengths.", "Sunlight (AM1.5G) offers 10.8 mA/cm² above the band gap of 2.19 eV, of which a film 500 nm thick on a mirror, with no reflection at its front, absorbs 9.5 by direct transitions. With only the radiative loss of a perfect absorber with that gap, a film's efficiency would be 16.5%.", "Without the coupling, by the same functional and shift, absorption would reach 1 per μm at 2.62 eV, which is 0.01 eV above its band gap of 2.61 eV; the index at 589 nm would be 3.29; a film's efficiency would be 10.3%."]}, "run_times": {"this_property": ["r²SCAN single point, 2 runs (8 atoms): 9 s (3×3×3 k-mesh) and 13 s (5×5×5 k-mesh) on 4 vCPUs (AMD EPYC).", "r²SCAN single point with band energies, 3 runs (8 atoms, 3×3×3 k-mesh): from 11 s (bands at 15 k-points) to 17 s (bands at 51 k-points) on 4 vCPUs (AMD EPYC), summing to 43 s.", "HSE06 single point with band energies (8 atoms, 3×3×3 k-mesh, bands at 8 k-points): 30 s on 16 vCPUs (AMD EPYC).", "r²SCAN+SOC single point with band energies (8 atoms, 3×3×3 k-mesh, with a search for the band edges over many further k-points): 16 s on 16 vCPUs (AMD EPYC).", "r²SCAN+SOC single point with independent-particle optics (8 atoms, 4×4×4 k-mesh, 12×12×12 k-mesh for the optics, 110 empty bands): 1.8 h on 16 vCPUs (AMD EPYC).", "r²SCAN single point with independent-particle optics (8 atoms, 4×4×4 k-mesh, 12×12×12 k-mesh for the optics, 55 empty bands): 2.0 min on 16 vCPUs (AMD EPYC).", "r²SCAN single point with independent-particle optics (8 atoms, 4×4×4 k-mesh, 55 empty bands): 13 min on 4 vCPUs (AMD EPYC).", "Together these used 31 vCPU-hours."]}}